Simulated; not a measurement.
{"formula": "Cs2TlGaF6", "space_group": "Fm-3m", "property": "effective masses", "method": {"name": "r²SCAN without spin–orbit coupling or phonons, as the bare bands' conductivity masses, averaged over each edge's carriers at 300 K", "program": "The DFT code and BoltzTraP2 26.3.1", "known_error": "Without spin–orbit coupling, masses in compounds of Tl, Pb, Bi, Po or At can be far off, and in our tests on two lead chalcogenides were about four times the measured ones or more."}, "notes": ["The distance to the next band is the least at one k-point, among the states within 0.1 eV of the edge.", "Spin–orbit coupling on its heavy atoms can change the masses markedly.", "The remaining notes are on the crystal's structure and ground state.", "Without spin–orbit coupling, the gap in r²SCAN of a halide of Tl or Pb is typically about 10% too narrow.", "With spin–orbit coupling a gap in r²SCAN is usually too narrow, so it needn't be nearer the real one than the gap without."], "caution": "Some of these results are doubtful; see the notes after them.", "structure": {"cell": {"a": 9.159}, "sites": [["Cs", "8c", 0.25, 0.25, 0.25], ["Tl", "4a", 0, 0, 0], ["Ga", "4b", 0.5, 0.5, 0.5], ["F", "24e", 0.2922, 0, 0]], "relaxed_in": "r²SCAN", "starting_structure": "a calculated one from the Materials Project"}, "values": {"electron_mass_mₑ": 1.2, "electron_density_of_states_mass_mₑ": 4.9, "effective_density_of_conduction_states_at_300_K_per_cm3": 2.7e+20, "conduction_bottom_at": "L", "distance_to_the_next_conduction_band_eV": 0.51, "hole_mass_mₑ": 1.5, "hole_density_of_states_mass_mₑ": 3.9, "effective_density_of_valence_states_at_300_K_per_cm3": 1.9e+20, "valence_top_at": "X", "distance_to_the_next_valence_band_eV": 1.58}, "ground_state": {"method": "r²SCAN", "program": "dft", "energy_above_hull_meV_per_atom": 0, "magnetic_order": "none"}, "notes_on_the_results": {"notes": ["With spin–orbit coupling the conduction bottom is at Γ, so the electrons' masses may differ from these."]}, "run_times": {"this_property": ["r²SCAN single point with band energies, 2 runs (10 atoms, 4×4×4 k-mesh): 6 s (bands at 1 k-point) and 9 s (bands at 20 k-points) on 4 vCPUs (Intel Xeon).", "r²SCAN single point with band energies, 4 runs (10 atoms, 4×4×4 k-mesh): from 4 s (bands at 124 k-points) to 7 s (bands at 320 k-points) on 16 vCPUs, summing to 23 s.", "BoltzTraP2, band interpolation and Boltzmann transport (10 atoms, 4 bands, 352 irreducible k-points): 5 s on 4 vCPUs (Intel Xeon).", "Together these used 7.5 vCPU-minutes."]}}